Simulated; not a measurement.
{"film": "amorphous In–Ga–Zn oxide (In:Ga:Zn = 1:2:1)", "defect": "one H in an oxygen vacancy", "method": "Plane-wave PAW DFT in VASP 6.6.1, with the potentials In_d, Ga_d_GW, Zn, O and H, at 450 eV, in a periodic amorphous cell of about 72 metal atoms, made self-consistent at the one k-point (¼, ¼, ¼). Each run begins with a rough one in PBEsol, which in a charged cell gives a BRMIX warning, as it starts from neutral atoms. Every run is a single point at a structure that r²SCAN relaxed in our DFT code, in a cell that a learned potential had quenched. A defect's structure is a minimum from a search about one site. It needn't be the lowest there, nor its charge the stable one. The cell has one defect for about 100 O, and a uniform background cancels any charge. Its O are matched to the perfect film's by the least movement, which also names any vacant site, and a distance from the defect is from the nearest of that site and its H. r²SCAN and LAK are meta-GGAs, and HSE06 is a screened hybrid. A hyperfine coupling, as ESR or ENDOR sees it, is between the cell's one unpaired electron and a nucleus, with the atoms at rest, scalar relativity and no spin–orbit coupling. It has an isotropic (Fermi contact) part and a dipolar one, and its principal values include both. The core's polarisation is included for O, and left out for the metals. The nuclear g-factors are 5.586 for ¹H, −0.758 for ¹⁷O, 1.231 for ¹¹⁵In, 1.344 for ⁶⁹Ga and 0.350 for ⁶⁷Zn, from PySCF's table. An atom's spin is that within its own sphere, so the atoms' spins add up to less than one, and H's small sphere holds only about 37% of a neutral H atom's. The spread is the share of the atoms over which the spin lies, by the participation ratio of their spins' sizes. The pattern's standard deviation is that in field of all the ESR lines together, resolved splittings included, from the couplings of all the cell's In, Ga and H, taken as those isotopes, over all directions, at a g of 2 and in a much greater field. It isn't one line's width, and where one nucleus gives most of it, ESR may see separate lines. In, Ga and Zn count as bonded to O within 2.65, 2.35 and 2.5 Å, and to H within 2.45, 2.2 and 2.25, and H to O within 1.3.", "film's_making": "The film is modelled by 8 cubic, periodic and stoichiometric cells of 171 atoms, with no surface and no hydrogen of their own. A learned potential cooled each from a melt, at 10 K/ps from 1,900 to 700 K, at no pressure. r²SCAN relaxed the cells to zero pressure, though a cube keeps a shear stress of about 1 GPa, and aged them: it put a vacancy (neutral, and +2) or a proton at each O, or a hydride beside each metal atom, relaxed, undid that and relaxed again, and kept any form that was over 0.04 eV lower with no O–O or metal–metal bond. A wider search can still find lower ones. A sputtered or ALD film isn't made so, and its structure may differ.", "known_errors": "Such a form is almost never the stable one, and many sites have none. Of about 2,100, 99% lay over the mean of the two neighbouring charges in HSE06, and a neutral H atom by 1.7 to 3.2 eV. In eight small radicals in r²SCAN, each element's largest principal values were on average within 3% of those of PySCF with all electrons. In another, whose spin lies in a p orbital of O, r²SCAN's isotropic part there was 50% too large, and HSE06's 4%. At a Zn with spin in its d shell, the core's term that is left out can exceed the isotropic coupling. In six defects' cells in r²SCAN, four k-points moved the largest isotropic coupling by at most 3%, though in three the gap closed, so a larger cell, which wasn't tried, might not hold the electron so. LAK's and HSE06's values are at r²SCAN's structure, and would differ at their own. No second code has repeated a film.", "lab_check": "Against the largest principal values at ten nuclei, of interstitial Zn in ZnSe, H in CaF₂, muonium in MgO and the radicals ZnH, GaO and InO, HSE06's median miss was 5%, with eight within 30%, which passes our bars of 15% and three quarters. r²SCAN's was 5%, and LAK's 6%. But the only Ga and In among them, in GaO and InO, were 46 and 68% too small in HSE06, 30 and 44% in r²SCAN, and 10 and 12% in LAK. We found no measured coupling of a vacancy, or in a film.", "series": "Hyperfine couplings: single H atoms in oxygen vacancies in amorphous In–Ga–Zn oxide (In:Ga:Zn = 1:2:1)", "cell": {"name": "cell 2, site 126", "atoms_with_no_defect": "In18 Ga36 Zn18 O99", "side_Å": 12.88, "film's_density_g/cm³": 5.66}, "charge": "0", "hydrogen_is": "H on metal", "metals_about_the_vacant_site_in_the_perfect_film": "In2Ga", "atoms_within_4_Å_of_the_defect_or_described_below,_by_their_numbers_in_this_cell,_xyz_in_Å": "the vacant site: 0.36 -0.11 0.15; H 170: 0.00 0.00 0.00; Ga 38: -0.88 0.83 -1.09; In 11: 0.89 -2.11 0.02; In 12: 0.67 1.86 1.18; O 130: -0.15 2.46 -0.69; O 162: -1.19 -2.27 -0.54; O 117: 2.57 1.69 0.17; O 151: -0.51 0.30 -2.86; O 133: -2.63 0.27 -1.30; O 109: -0.99 1.52 2.41; In 16: 3.23 -0.12 1.49; Zn 65: 2.61 1.33 -1.72; Zn 63: -2.90 -1.61 -0.03; O 83: 2.11 1.23 2.68; O 79: 2.95 -2.27 0.85; O 169: 2.45 -0.32 -2.63; O 155: 1.03 -2.88 -1.95; O 142: -3.37 -0.05 1.33; Ga 29: -2.58 0.67 2.79; O 136: 0.73 -3.94 1.08; In 2: 2.46 -4.29 2.16", "about_this_form": ["A wider search in r²SCAN has since found a lower form at this site and charge.", "In r²SCAN this form's highest filled level lies over the conduction edge or within 0.3 eV of it, so in a larger cell the band may take its electrons."], "electrons": "one more than O²⁻, OH⁻, H⁻ and H₂ need", "spin's_spread": {"r²SCAN": 0.049, "LAK": 0.046, "HSE06": 0.041}, "atom_with_the_most_spin_in_its_sphere": {"r²SCAN": "In 11", "LAK": "In 11", "HSE06": "In 11"}, "nuclei,_which_are_any_H_and_the_atoms_with_the_most_spin_or_contact_density": [{"nucleus": "¹H of atom 170", "neighbours_(and_how_many_O_each_metal_has)": "Ga at 1.63 Å (3 O), In at 2.29 Å (4 O), In at 2.31 Å (5 O); nearest O at 2.56 and 2.62 Å", "spin_in_s,_p_and_d": {"r²SCAN": "0.011 0.003 0.000", "LAK": "0.009 0.004 0.000", "HSE06": "0.009 0.003 0.000"}, "isotropic_coupling_MHz": {"r²SCAN": 43.0, "LAK": 35.3, "HSE06": 35.2}, "principal_values_MHz": {"r²SCAN": [35.3, 35.6, 58.3], "LAK": [27.0, 27.3, 51.6], "HSE06": [26.9, 27.2, 51.6]}}, {"nucleus": "¹¹⁵In of atom 11", "neighbours": "O at 2.12, 2.12, 2.15 and 2.23 Å; H at 2.29 Å; nearest metal Ga at 3.10 Å", "from_the_defect_Å": 2.07, "in_the_perfect_film": "O at 2.06, 2.10, 2.11, 2.15 and 2.16 Å; nearest metal Ga at 3.08 Å", "moved_from_there_Å": 0.1, "spin_in_s,_p_and_d": {"r²SCAN": "0.117 0.053 0.002", "LAK": "0.125 0.060 -0.001", "HSE06": "0.138 0.054 0.004"}, "isotropic_coupling_MHz": {"r²SCAN": 3712, "LAK": 3704, "HSE06": 3993}, "principal_values_MHz": {"r²SCAN": [3658, 3662, 3817], "LAK": [3642, 3648, 3821], "HSE06": [3933, 3938, 4107]}}, {"nucleus": "¹⁷O of atom 79", "neighbours_(and_how_many_O_each_metal_has)": "Ga at 1.89 Å (4 O), In at 2.23 Å (4 O), In at 2.26 Å (5 O), In at 2.46 Å (5 O)", "from_the_defect_Å": 3.45, "in_the_perfect_film": "Ga at 1.89 Å (4 O), In at 2.16 Å (5 O), In at 2.17 Å (5 O)", "moved_from_there_Å": 0.36, "spin_in_s,_p_and_d": {"r²SCAN": "0.019 0.078 0.000", "LAK": "0.019 0.085 0.000", "HSE06": "0.021 0.078 0.000"}, "isotropic_coupling_MHz": {"r²SCAN": -178, "LAK": -177, "HSE06": -189}, "principal_values_MHz": {"r²SCAN": [-162, -163, -210], "LAK": [-162, -163, -208], "HSE06": [-171, -173, -223]}}, {"nucleus": "¹¹⁵In of atom 16", "neighbours": "O at 2.08, 2.12, 2.22, 2.26 and 2.34 Å; nearest metal Ga at 2.98 Å", "from_the_defect_Å": 3.16, "in_the_perfect_film": "O at 2.07, 2.10, 2.17, 2.20 and 2.24 Å; nearest metal Ga at 2.94 Å", "moved_from_there_Å": 0.21, "spin_in_s,_p_and_d": {"r²SCAN": "0.037 0.016 0.004", "LAK": "0.035 0.016 0.003", "HSE06": "0.039 0.017 0.004"}, "isotropic_coupling_MHz": {"r²SCAN": 1149, "LAK": 998, "HSE06": 1126}, "principal_values_MHz": {"r²SCAN": [1129, 1129, 1188], "LAK": [975, 977, 1040], "HSE06": [1104, 1105, 1169]}}, {"nucleus": "⁶⁹Ga of atom 38", "neighbours": "O at 1.83, 1.84 and 1.89 Å; H at 1.63 Å; nearest metal In at 2.94 Å", "from_the_defect_Å": 1.63, "in_the_perfect_film": "O at 1.83, 1.86, 1.86 and 1.89 Å; nearest metal In at 2.88 Å", "moved_from_there_Å": 0.17, "spin_in_s,_p_and_d": {"r²SCAN": "0.021 0.030 0.004", "LAK": "0.022 0.031 0.004", "HSE06": "0.021 0.029 0.004"}, "isotropic_coupling_MHz": {"r²SCAN": 404, "LAK": 416, "HSE06": 407}, "principal_values_MHz": {"r²SCAN": [383, 385, 443], "LAK": [395, 396, 457], "HSE06": [386, 388, 446]}}, {"nucleus": "¹⁷O of atom 162", "neighbours_(and_how_many_O_each_metal_has)": "Ga at 1.87 Å (5 O), Zn at 1.91 Å (5 O), In at 2.15 Å (4 O)", "from_the_defect_Å": 2.62, "in_the_perfect_film": "Ga at 1.86 Å (5 O), Zn at 1.90 Å (5 O), In at 2.15 Å (5 O)", "moved_from_there_Å": 0.13, "spin_in_s,_p_and_d": {"r²SCAN": "0.003 0.024 0.000", "LAK": "0.003 0.025 0.000", "HSE06": "0.003 0.024 0.000"}, "isotropic_coupling_MHz": {"r²SCAN": -24.3, "LAK": -24.8, "HSE06": -24.3}, "principal_values_MHz": {"r²SCAN": [-19.4, -19.7, -33.9], "LAK": [-20.1, -20.3, -34.1], "HSE06": [-19.2, -19.4, -34.3]}}, {"nucleus": "¹¹⁵In of atom 2", "neighbours": "O at 2.00, 2.07, 2.16, 2.18 and 2.46 Å; nearest metal Ga at 3.09 Å", "from_the_defect_Å": 5.09, "in_the_perfect_film": "O at 1.98, 2.05, 2.11 and 2.14 Å; nearest metal Ga at 3.06 Å", "moved_from_there_Å": 0.14, "spin_in_s,_p_and_d": {"r²SCAN": "0.004 0.001 0.001", "LAK": "0.003 0.000 0.001", "HSE06": "0.004 0.001 0.001"}, "isotropic_coupling_MHz": {"r²SCAN": 139, "LAK": 101, "HSE06": 112}, "principal_values_MHz": {"r²SCAN": [136, 137, 143], "LAK": [98, 99, 105], "HSE06": [109, 110, 116]}}], "ESR_pattern's_standard_deviation_mT": {"whole": {"r²SCAN": 399.5, "LAK": 394.2, "HSE06": 426.3}, "without_the_nucleus_that_adds_most": {"r²SCAN": 120.1, "LAK": 104.4, "HSE06": 117.4}}, "run_times": ["r²SCAN single point with spin, and hyperfine couplings, in VASP (171 atoms): 1,576 s on 16 vCPUs (Intel Xeon).", "LAK single point with spin, and hyperfine couplings, in VASP (171 atoms): 2,970 s on 16 vCPUs (AMD EPYC).", "HSE06 single point with spin, and hyperfine couplings, in VASP (171 atoms): 2,857 s on 32 vCPUs (Intel Xeon)."]}